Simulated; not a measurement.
{"formula": "ScVO4", "space_group": "I4_1/amd", "property": "point defect", "of": {"defect": "interstitial O"}, "method": {"name": "r²SCAN supercell at one k-point, searched from several starting structures in PBEsol, corrected for its size, and set against HSE06's band edges, with the energies of the states that are stable or nearly so from a larger supercell of 192 atoms", "program": "VASP 6.6.1, with our DFT code for the band edges and the permittivity, and pydefect 0.10.1 for the correction", "known_error": "This sort of defect wasn't checked systematically, but donors' levels deeper than 0.1 eV were 0.4 eV from measured ones on average, and anion vacancies' 0.6 eV; formation energies were 0.5 eV off for Schottky and Frenkel pairs, nearly all in halides, and a like calculation of neutral oxygen vacancies was 0.8 eV off; those tests had no larger supercell."}, "notes": ["Charges from +2 to −2 were calculated, in a supercell of 72 atoms whose images lie 9.6 Å apart. There, at one mean-value k-point, away from Γ, VASP relaxed 23 defect structures with PBEsol, and then, with r²SCAN, the best at each charge that the defect held. A relaxation stops, often at its first step in the second functional, once it is predicted to gain under 4 meV more in the first or 8 meV in the second, and that gain is counted. One that runs out of steps may have up to 50 meV left. The size correction (after Kumagai and Oba) uses a static permittivity of 13 to 28 by axis.", "O₂ is taken as no richer than at 1000 K and 1 bar, and all else is at 0 K.", "The remaining notes are on the crystal's structure and ground state.", "In our tests on thirteen oxides of pentavalent V, the gap in r²SCAN was from 13% narrower than the measured one to 30% wider, and more often wider."], "caution": "Some of these results are doubtful; see the notes after them.", "structure": {"origin_choice": 2, "cell": {"a": 6.781, "c": 6.116}, "sites": [["Sc", "4a", 0, 0.75, 0.125], ["V", "4b", 0, 0.25, 0.375], ["O", "16h", 0, 0.0571, 0.197]], "relaxed_in": "r²SCAN", "starting_structure": "a measured one from the Crystallography Open Database"}, "values": {"host_band_gap_eV": 4.16, "stable_charges": [2, 1, 0, -2], "transition_levels": [{"charges": "+2/+1", "above_valence_band_eV": 0.2, "below_conduction_band_eV": 3.96}, {"charges": "+1/0", "above_valence_band_eV": 1.02, "below_conduction_band_eV": 3.14}, {"charges": "0/-2", "above_valence_band_eV": 2.82, "below_conduction_band_eV": 1.35}], "formation_energy_with_fermi_level_at_valence_band_top_eV": {"+2": 1.47, "+1": 1.67, "0": 2.69, "-1": 5.78, "-2": 8.32}, "formation_energy_with_fermi_level_in_mid_gap_eV": 2.69, "growth_for_these_energies": {"favours_the_defect": "most", "chemical_potentials_from_elements_at_0_K_eV": {"O": -1.1}, "in_equilibrium_with": ["O₂ gas at 1000 K and 1 bar"]}, "opposite_growth": {"chemical_potentials_from_elements_at_0_K_eV": {"O": -2.44}, "in_equilibrium_with": ["solid Sc₂O₃ from the Materials Project", "solid V₄O₇ from the Materials Project"], "adds_to_formation_energy_eV": 1.34}, "unpaired_electrons": {"+2": 0, "+1": 1, "0": 0, "-2": 0}, "capture_of_a_carrier": {"charge_before": -2, "captures": "hole", "zero_phonon_line_eV": 2.54, "relaxation_energy_eV": 1.24, "mean_phonon_energy_meV": 46, "huang_rhys_factor": 27.2, "classical_barrier_to_nonradiative_capture_eV": 0.34, "emission_peak_if_radiative_eV": 1.3, "emission_width_at_300_K_eV": 0.67}}, "ground_state": {"method": "r²SCAN", "program": "our DFT code", "energy_above_hull_meV_per_atom": 0, "magnetic_order": "none"}, "notes_on_the_results": {"notes": ["Aligned by the mean electrostatic potential, HSE06's valence-band top lies 0.65 eV below r²SCAN's, and its conduction-band bottom 0.53 eV above r²SCAN's, whose gap is 2.99 eV with the supercell's settings. Unless it is said below, a deep level stays put while those edges move, so its depth changes by that edge's shift.", "With r²SCAN, VASP also relaxed the states that are stable or nearly so in a larger supercell, of 192 atoms whose images lie 13.6 Å apart, and corrected them likewise. That changed their energies by +0.09 eV at +2, +0.02 eV at +1, −0.02 eV at 0, +0.01 eV at −1 and +0.12 eV at −2. The results include those changes, while the structures, the relaxation that follows a capture and any other state's energy are the first cell's. Counting from the valence-band top, the first cell alone gave (+2/+1) at 0.27 eV; (+1/0) at 1.06 eV; (0/−2) at 2.75 eV.", "The level (0/−2) takes more than one electron at once (negative U), and there the charge −1 lies 0.27 eV higher.", "At a charge of −2, it has 2 V at 1.90 to 2.03 Å, 1 Sc at 2.14 Å and 2 O at 2.30 Å, and 2 O atoms have moved 0.7 to 0.8 Å away from it. At a charge of 0, it has 1 O at 1.51 Å, and one O atom has moved 0.7 Å away from it. At a charge of +1, with one unpaired electron and 73% of the atoms' spin on two O, it has 1 O at 1.38 Å. At a charge of +2, it has 1 O at 1.26 Å, and one V atom has moved 0.8 Å away from it.", "From its element at 0 K, whatever else that would form, it costs 1.10 eV less.", "At a charge of −2 the defect can capture a hole from the valence-band top, which frees 2.54 eV. The atoms then move, by 3.1 amu^½ Å in mass-weighted distance, and give 1.24 eV to phonons, so the emission peaks at 1.30 eV. Of that relaxation, 0.25 eV is the correction for the cell's size, mostly for the ions' polarisation beyond it. The motion and its forces are only those within the cell. By the forces that set off that motion, the phonons' mean energy is 46 meV, and so the Huang–Rhys factor is 27. That makes the band 0.56 eV wide at half its height in the cold, and 0.67 eV at 300 K. The two states' parabolas cross 0.34 eV up, which is the classical barrier to capture without light. Any error in HSE06's gap passes into these energies. This capture is at the level (−1/−2), 2.54 eV above the valence-band top and 1.62 eV below the conduction-band bottom. That isn't among the levels above, since the state at a charge of −1 misses being stable by 0.27 eV where it comes nearest. In that state, with one unpaired electron and 85% of the atoms' spin on two O, it has 2 V at 1.87 to 2.28 Å, 1 O at 2.00 Å and 1 Sc at 2.17 Å, and 2 O atoms have moved 0.6 to 0.7 Å away from it. Stiff modes rule the phonons' mean energy, so the Huang–Rhys factor is a lower bound. In our tests in GaN, this method's emission peaks were 0.15 to 0.9 eV too low.", "That near the valence-band top, and at so high a charge, (+2/+1) may not lie in the gap at all, given the error of the correction for the cell's size.", "The level (+2/+1) lies inside r²SCAN's own valence band, and would leave the gap if it moved with that edge to HSE06's. Each charge's spin was chosen in PBEsol, at a k-point that splits degenerate levels, so a higher one may be the true one. Only its likeliest places were calculated, so a lower one may have been missed. Only the nearest neighbours are listed, so longer bonds may be left out. In such a compound of V, HSE06's gap may be too wide as well as too narrow, and the levels' depths err with it. The edges' error also passes into the formation energies of charged states, and of those with a shallow or localised carrier."]}, "run_times": {"this_property": ["Our DFT code, r²SCAN single point (12 atoms, 4×4×4 k-mesh): 4 s on 4 vCPUs (Intel Xeon).", "Our DFT code, HSE06 single point (12 atoms, 32 k-points): 7 s on 16 vCPUs (AMD EPYC).", "Our DFT code, r²SCAN single point with band energies (12 atoms, 5×5×5 k-mesh, bands at 4 k-points): 4 s on 4 vCPUs (Intel Xeon).", "Our DFT code, r²SCAN DFPT Γ-point phonons, permittivity and Born charges with their ground state (12 atoms, 4×4×4 k-mesh, further k-points of its own for the field's response): 4 s on one H100 GPU.", "pydefect, finite-size charge corrections, 33 runs: 2 to 12 s each on 4 vCPUs, summing to 1.8 min.", "Its runs, timed or not, include those on the perfect crystal, and any on an element, but not those behind its hull of competing phases."]}}